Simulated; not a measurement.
{"formula": "Sc6WO12", "space_group": "R-3", "property": "core-level shift in X-ray photoemission", "of": {"line": "O 1s", "reference": "IrO₂, in space group 136"}, "method": {"name": "r²SCAN without spin–orbit coupling, with a core electron taken out of one atom in a supercell of 57 atoms, and the valence electrons relaxed (ΔSCF). Our own script subtracts the reference crystal's result", "program": "VASP 6.6.1, with our DFT code and pydefect 0.10.1 for a charged supercell's images", "known_error": "In our tests on 16 lines of oxides with a gap, 11 shifts were 0.4 to 1.5 eV above the measured ones, by 1.1 on average, and the others, which were Ti's and those of the narrow-gap Bi₂O₂Se, were up to 0.8 below them."}, "notes": ["The hole leaves the supercell charged. The screening part includes a correction of +0.49 eV for its periodic images, with the electrons' permittivity of 4.7 to 4.9 that our DFT code gives in r²SCAN.", "Counted from the valence band's top, as the known error's measurements of such crystals are too, a shift tells as much of that top as of the atom's charge. Counted from the Fermi level, as most spectra are, the line would lie higher by up to that top's real distance from the conduction band. The top is r²SCAN's, whose error differs between kinds of state, so a small shift between two crystals with unlike tops may be the functional's.", "The sites of O are numbered as the structure lists them, and a value without a site is the mean over its atoms.", "A positive shift is a higher binding energy than the reference's. The initial-state part is from the level's depth in the ground state, and the screening part is positive where the hole is screened less well than in the reference. Satellites, vibrations and surfaces are left out.", "The level's depth is from the crystal's own cell, and the screening part from two runs of the supercell with the same settings, with the hole and without. There the hole's atom is a species of its own, and the others may have softer PAW files.", "The reference was calculated at its measured structure.", "The remaining notes are on the crystal's structure and ground state.", "In a wide-gap oxide of Ti, V, Nb, Ta, Mo or W, the gap in r²SCAN is typically 0 to 15% below the measured edge of absorption, by our tests."], "structure": {"cell": {"a": 9.242, "c": 8.728}, "sites": [["Sc", "18f", 0.0331, 0.2498, 0.639], ["W", "3a", 0, 0, 0], ["O", "18f", 0.0243, 0.1847, 0.8796], ["O", "18f", 0.0242, 0.2169, 0.3945]], "relaxed_in": "r²SCAN", "starting_structure": "a calculated one from the Materials Cloud three-dimensional crystals database, as copied in the data set Massive Atomic Diversity"}, "values": {"binding_energy_from_the_valence_band_top_eV": 527.65, "binding_energy_shift_eV": -2.35, "initial_state_part_eV": -3.79, "screening_part_eV": 1.44, "binding_energy_from_the_valence_band_top_by_site_eV": {"O1": 527.82, "O2": 527.47}, "binding_energy_shift_by_site_eV": {"O1": -2.18, "O2": -2.53}, "initial_state_part_by_site_eV": {"O1": -3.51, "O2": -4.08}, "screening_part_by_site_eV": {"O1": 1.33, "O2": 1.55}, "counted_from": "the valence band's top", "reference_counted_from": "the Fermi level"}, "ground_state": {"method": "r²SCAN", "program": "our DFT code", "energy_above_hull_meV_per_atom": 0, "magnetic_order": "none"}, "run_times": {"this_property": ["Our DFT code, r²SCAN DFPT permittivity and Born charges with their ground state (19 atoms, 54 k-points, 96-point k-mesh for the field's response in a reduced basis): 1.9 min on 16 vCPUs (AMD EPYC).", "pydefect, image-charge correction: 2 s on 4 vCPUs (AMD EPYC).", "Its runs, timed or not, include those on its reference."]}}